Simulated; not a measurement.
{"formula": "Cu2TiSe3", "space_group": "C2/m", "property": "point defect", "of": {"defect": "Al on Ti's site"}, "method": {"name": "r²SCAN supercell at one k-point, searched from several starting structures in PBEsol, corrected for its size, and set against HSE06's band edges", "program": "VASP 6.6.1, with our DFT code for the band edges and the permittivity, and pydefect 0.10.1 for the correction", "known_error": "Twenty-four acceptors' levels were 0.26 eV from measured ones on average, and mostly too deep; formation energies were 0.5 eV off for Schottky and Frenkel pairs, nearly all in halides, and a like calculation of neutral oxygen vacancies was 0.8 eV off."}, "notes": ["Charges from +1 to −1 were calculated, in a supercell of 48 atoms whose images lie 10.1 Å apart. There, at one mean-value k-point, away from Γ, VASP relaxed nine defect structures with PBEsol, and then, with r²SCAN, the best at each charge that the defect held. A relaxation stops, often at its first step in the second functional, once it is predicted to gain under 4 meV more in the first or 8 meV in the second, and that gain is counted. One that runs out of steps may have up to 50 meV left. The size correction (after Kumagai and Oba) uses a static permittivity of 12 to 31 by axis, from our DFT code's perturbation theory with r²SCAN. That functional gives this crystal a direct gap of only 0.47 eV, so the permittivity is a rough one, from a coarse k-mesh that avoids the points of high symmetry.", "The remaining notes are on the crystal's structure and ground state.", "r²SCAN puts Cu's and Ag's filled d levels too high, so such a compound's gap is typically 0.6 to 1.1 eV too narrow, and can close."], "caution": "Some of these results are doubtful; see the notes after them.", "values": {"host_band_gap_eV": 0.84, "stable_charges": [0, -1], "transition_levels": [{"charges": "0/-1", "above_valence_band_eV": 0.11, "below_conduction_band_eV": 0.73, "kind": "probably a shallow acceptor"}], "formation_energy_with_fermi_level_at_valence_band_top_eV": {"0": 1.26, "-1": 1.37}, "formation_energy_with_fermi_level_in_mid_gap_eV": 0.95, "growth_for_these_energies": {"favours_the_defect": "most", "chemical_potentials_from_elements_at_0_K_eV": {"Al": -2.07, "Ti": -3.09}, "in_equilibrium_with": ["solid CuAlSe₂ from the Materials Project", "solid Cu₃TiSe₄ from OQMD"]}, "unpaired_electrons": {"0": 1, "-1": 0}}, "structure": {"cell": {"a": 18.724, "b": 3.758, "c": 6.691, "beta": 95.09}, "sites": [["Cu", "4i", 0.0418, 0, 0.1635], ["Cu", "4i", 0.2898, 0, 0.5626], ["Ti", "4i", 0.3532, 0, 0.9427], ["Se", "4i", 0.0901, 0, 0.8431], ["Se", "4i", 0.2448, 0, 0.2107], ["Se", "4i", 0.4172, 0, 0.6409]], "relaxed_in": "r²SCAN", "starting_structure": "a calculated one, made by putting other elements into a structure from the Materials Project or the Crystallography Open Database and relaxing it with the learned potential PET-OMat"}, "ground_state": {"method": "r²SCAN", "program": "our DFT code", "energy_above_hull_meV_per_atom": 0, "magnetic_order": "none"}, "notes_on_the_results": {"notes": ["Aligned by the mean electrostatic potential, HSE06's valence-band top lies 0.35 eV below r²SCAN's, and its conduction-band bottom 0.16 eV above r²SCAN's, whose gap is 0.33 eV with the supercell's settings. Unless it is said below, a deep level stays put while those edges move, so its depth changes by that edge's shift.", "At a charge of 0 the hole has a wide orbital made of the band's own states, so that hole's energy is counted from the valence-band top, and moves with it from r²SCAN to HSE06.", "At a charge of −1, it has 6 Se at 2.46 to 2.86 Å and 3 Cu at 2.65 to 2.97 Å, where Ti had 6 Se at 2.44 to 2.83 Å and 3 Cu at 2.71 to 2.85 Å. At a charge of 0, with one unpaired electron and 52% of the atoms' spin on two Se, three Cu and three Ti, it has 5 Se at 2.45 to 2.95 Å and 3 Cu at 2.60 to 2.96 Å, where Ti had 6 Se at 2.44 to 2.83 Å and 3 Cu at 2.71 to 2.85 Å (of which 1 Se is now 3.01 Å away).", "With the Fermi level at the valence-band top, the formation energy is 1.29 eV at a charge of +1. By these runs that charge is never stable, and in a larger cell the defect may not keep it.", "The level (0/−1) is probably shallow, since nearly all of its depth is the correction for the cell's size. Only the nearest neighbours are listed, so longer bonds may be left out."]}, "run_times": {"this_property": ["Our DFT code, r²SCAN single point (12 atoms, 36 k-points): 9 s on 4 vCPUs (Intel Xeon).", "Our DFT code, HSE06 single point with band energies (12 atoms, 80 k-points, bands at 4 k-points): 4.3 min on 16 vCPUs (AMD EPYC).", "Our DFT code, HSE06 single point (12 atoms, 80 k-points): 3.1 min on 16 vCPUs (AMD EPYC).", "Our DFT code, r²SCAN single point with band energies (12 atoms, 135 k-points, bands at 4 k-points): 23 s on 4 vCPUs (Intel Xeon).", "Our DFT code, r²SCAN DFPT permittivity and Born charges with their ground state (12 atoms, 36 k-points): 3.6 min on 16 vCPUs (AMD EPYC).", "Our DFT code, r²SCAN DFPT Γ-point phonons with their ground state (12 atoms, 36 k-points): 16 min on 16 vCPUs (AMD EPYC).", "pydefect, finite-size charge corrections, 8 runs: 2 to 3 s each on 4 vCPUs (AMD EPYC), summing to 22 s.", "Its runs, timed or not, include those on the perfect crystal, and any on an element, but not those behind its hull of competing phases."]}}